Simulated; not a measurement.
{"formula": "Hf3Zr3FeGa2", "space_group": "P-62m", "property": "relaxed structure and formation energy", "method": {"name": "r²SCAN", "program": "dft", "known_error": "On magnetic metals in our tests, it missed measured formation enthalpies by 0.08 eV per atom and volumes by 2% on average. Its competing phases and elements may have used any of our builds. Put on one zero, their energies agreed within 0.13 meV per atom in nine of ten, but about one magnetic run in fifty ended in another state."}, "notes": ["A learned potential took the relaxation's first steps, and DFT finished it. No distortion of lower symmetry was looked for, except any that an order of spins or orbitals brings, so the crystal may be unstable against one.", "The values with spin–orbit coupling rest on a further run, with no atom moved and the spins started along c. All the others leave it out.", "The hull is built from a list of measured and predicted phases of these elements, in the same method. Most of those were relaxed by a learned potential and then loosely by DFT, which in a few left the potential's cell as it was.", "In our tests the cohesive energies of 22 transition metals missed by 0.4 eV per atom on average, and a compound carries its elements' errors in proportion.", "The states at the Fermi level are averaged over about 0.1 eV.", "Our list of phases has no other structure of this formula, so none was compared.", "r²SCAN puts the magnetic metals Cr, Fe and Co too low in energy beside many of their compounds, so one that has been made can seem unstable, most of all where that element is among its competing phases. In our tests, the formation energies of CoSb, Co₂P, Zr₂Co, HfCo₂, FeGe, FeSi and Cr₃Si lay about 0.1 to 0.2 eV per atom above measured ones, but those of Pt's alloys with Cr or Fe (CrPt₃, FePt, FePt₃ and Fe₃Pt) lay about as far below.", "r²SCAN can give a metal moments that are too large, or that the real one lacks, and can choose the wrong order."], "caution": "Some of these results are doubtful; see the notes after them.", "values": {"formation_energy_eV_per_atom": -0.351, "energy_above_hull_meV_per_atom": 35, "cohesive_energy_eV_per_atom": 5.52, "band_gap_eV": 0.0, "states_at_fermi_level_per_eV_per_atom": 1.1, "unenhanced_sommerfeld_coefficient_mJ_per_K2_per_mol_of_atoms": 2.59, "density_g_per_cm3": 9.45, "volume_Å3_per_atom": 19.61, "magnetic_order": "antiferromagnetic", "kind_of_order_is_decided_in_this_method": true, "net_moment_μB_per_formula_unit": 0.0, "formation_energy_with_spin_orbit_eV_per_atom": -0.357, "band_gap_with_spin_orbit_eV": 0.0, "states_at_fermi_level_with_spin_orbit_per_eV_per_atom": 1.08, "dimensions_of_bonding": 3, "is_polar": false, "nearest_neighbours_Å": {"Hf–Fe": 2.56, "Zr–Ga": 2.91}, "neighbours": {"Hf": "2 Fe at 2.56 Å (83° apart), 2 Ga at 2.97 Å, 6 Zr (4 at 3.20 and 2 at 3.21 Å) and 4 Hf (2 at 3.33 and 2 at 3.39 Å)", "Zr": "4 Ga at 2.91 Å, 1 Fe at 3.10 Å, 6 Hf (4 at 3.20 and 2 at 3.21 Å) and 2 Zr at 3.39 Å", "Fe": "6 Hf at 2.56 Å and 3 Zr at 3.10 Å", "Ga": "6 Zr at 2.91 Å and 3 Hf at 2.97 Å"}, "shortest_distances_of_other_pairs_Å": {"Fe–Fe": 3.39, "Ga–Ga": 3.39}, "lowest_mixture_of_other_formulas": [{"formula": "Zr3Ga2", "space_group": "P4/mbm", "share_of_atoms": 0.556, "formation_energy_eV_per_atom": -0.619, "structure_is_from": "the Materials Project"}, {"formula": "Hf", "share_of_atoms": 0.278}, {"formula": "HfFe2", "space_group": "Fd-3m", "share_of_atoms": 0.167, "formation_energy_eV_per_atom": -0.256, "structure_is_from": "the Materials Project"}], "energy_above_that_mixture_meV_per_atom": 35}, "structure": {"cell": {"a": 7.75, "c": 3.394}, "sites": [["Hf", "3f", 0.2479, 0, 0], ["Zr", "3g", 0.5995, 0, 0.5], ["Fe", "1b", 0, 0, 0.5], ["Ga", "2c", "1/3", "2/3", 0]], "relaxed_in": "r²SCAN", "before_relaxation": {"source": "a calculated one from the Open Quantum Materials Database", "space_group": "P-62m", "cell": {"a": 7.791, "c": 3.348}, "sites": [["Hf", "3f", 0.2468, 0, 0], ["Zr", "3g", 0.5999, 0, 0.5], ["Fe", "1b", 0, 0, 0.5], ["Ga", "2c", "1/3", "2/3", 0]]}}, "notes_on_the_results": {"notes": ["The formation energy is relative to hcp Hf, ω-Zr (lower in r²SCAN than its usual form), ferromagnetic bcc Fe and α-Ga.", "In its magnetic order, a distortion shifts atoms by up to 0.02 Å, which is averaged out in the structure that is given."]}, "run_times": {"relaxation_and_ground_state": ["The learned potential PET-OMat, first guess at the structure, which DFT may not use (9 atoms): 6 s on 4 vCPUs (AMD EPYC).", "r²SCAN single point, 11 runs (9 atoms): from 17 s (300 k-points, light settings) to 1.8 min (735 k-points, spin-polarised) on 4 vCPUs (AMD EPYC), summing to 9.0 min.", "r²SCAN single point, 10 runs (spin-polarised): from 24 s (18 atoms, 150 k-points, light settings) to 2.9 min (36 atoms, 144 k-points, light settings) on 16 vCPUs (AMD EPYC), summing to 11 min.", "r²SCAN relaxation, 6 runs (spin-polarised): from 39 s (9 atoms, 275 k-points, 7 steps) to 1.9 min (18 atoms, 360 k-points, 5 steps) on 16 vCPUs (AMD EPYC), summing to 7.6 min.", "r²SCAN relaxation (9 atoms, 275 k-points, 5 steps): 27 s on 4 vCPUs (AMD EPYC).", "r²SCAN relaxation (18 atoms, 150 k-points, spin-polarised, 6 steps): 3.7 min on 16 vCPUs (AMD EPYC).", "r²SCAN single point with band energies (18 atoms, 360 k-points, bands at 144 k-points, spin-polarised): 2.5 min on 16 vCPUs (AMD EPYC).", "r²SCAN single point with density of states (18 atoms, 72 k-points, 576-point k-mesh for the density of states, spin-polarised): 59 s on 16 vCPUs (AMD EPYC).", "r²SCAN+SOC single point with density of states (18 atoms, 72 k-points, 576-point k-mesh for the density of states): 3.3 min on 16 vCPUs (AMD EPYC).", "Together these used 8.4 vCPU-hours."]}}